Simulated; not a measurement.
{"formula": "HgS", "space_group": "P3_221", "property": "dielectric response", "method": {"name": "r²SCAN perturbation theory for the field, and r²SCAN+rVV10 finite displacements for the vibrations, at 0 K", "program": "dft", "known_error": "In our tests against measurements, in r²SCAN, electronic permittivities of main-group and closed-shell compounds were typically 4% too high (65 crystals), and static ones under 20 were 4% off (85, mostly measured at room temperature)."}, "notes": ["The indices and the reflectance, at normal incidence, hold well below the gap and above the vibrations, and the polarisability is by Clausius and Mossotti's relation. A single permittivity is a mean over directions, and the single index and the reflectance follow from the mean electronic permittivity. The principal indices are listed lowest first, and the birefringence is their spread.", "Tensors have x along a and y in the plane of a and b, and a Born tensor is that of the atom at its site's listed position, with a row for each direction of the field.", "The listed frequencies are harmonic, at Γ and transverse, with each degenerate set given once. Stability away from Γ wasn't calculated.", "The static permittivity is for a cell that keeps its shape, so it leaves out any part from a piezoelectric strain.", "The values leave out spin–orbit coupling.", "The remaining notes are on the crystal's structure and ground state.", "The gap in r²SCAN+rVV10 is typically 20 to 30% too narrow, by our tests."], "structure": {"cell": {"a": 4.161, "c": 9.533}, "sites": [["Hg", "3a", 0.277, 0, "2/3"], ["S", "3b", 0.5075, 0, "1/6"]], "relaxed_in": "r²SCAN+rVV10", "starting_structure": "a measured one from the Crystallography Open Database"}, "values": {"static_permittivity": 16.9, "electronic_permittivity": 7.65, "ionic_permittivity": 9.22, "refractive_index": 2.77, "principal_refractive_indices": [2.659, 2.659, 2.966], "birefringence": 0.307, "reflectance_below_the_gap": 0.22, "electronic_polarisability_Å3_per_formula_unit": 7.84, "static_permittivity_tensor": [[14.8, 0, 0], [0, 14.8, 0], [0, 0, 21.0]], "electronic_permittivity_tensor": [[7.07, 0, 0], [0, 7.07, 0], [0, 0, 8.8]], "born_charges_e": [{"site": "Hg", "mean": 2.05, "tensor": [[1.48, 0, 0], [0, 2.34, 0.07], [0, -0.52, 2.31]]}, {"site": "S", "mean": -2.04, "tensor": [[-1.65, 0, 0], [0, -2.17, 0.16], [0, 0.11, -2.31]]}], "infrared_active_frequencies_cm-1": [37, 44, 87, 108, 110, 281, 336, 339], "permittivity_that_each_adds": [1.75, 0.08, 0.9, 1.96, 3.71, 0.28, 0.37, 0.17], "other_optical_frequencies_cm-1": [45, 256], "highest_polar_longitudinal_frequency_cm-1": 358}, "measured": ["The measured highest zone-centre phonon that isn't an LO mode is 342 cm⁻¹, by Raman and infrared spectroscopy (quoted by Cardona et al., arXiv:1007.2210, 2010).", "The measured electronic permittivity is 8.4, along c, by optical measurement below the gap (quoted by Cardona et al., arXiv:1007.2210, 2010).", "The measured electronic permittivity is 6.9, in the basal plane, by optical measurement below the gap (quoted by Cardona et al., arXiv:1007.2210, 2010).", "The measured refractive index is 2.852, for light of 10 μm polarised along c, at room temperature (quoted by Durvasula and Murarka, GACIAC HB-84-01, 1984).", "The measured refractive index is 2.602, for light of 10 μm polarised in the basal plane, at room temperature (quoted by Durvasula and Murarka, GACIAC HB-84-01, 1984).", "A measured frequency includes anharmonicity, which a harmonic one leaves out, and a mode that the measurement doesn't see can lie higher.", "An index that is measured with visible or near-infrared light lies above its long-wavelength limit, and the more so the nearer the light is to the gap.", "Measured: electronic permittivity 7.9 (α, along c).", "Measured: electronic permittivity 6.3 (α, in the basal plane).", "Measured: highest zone-centre phonon 347.6 cm⁻¹ (cinnabar, powder, Raman spectroscopy).", "Measured: refractive index 3 (vermilion).", "Measured: refractive index 2.854 (cinnabar, at 589 nm).", "Measured: refractive index 2.85 (red, hexagonal, at 589 nm, lower of two listed values).", "Measured: size of the birefringence 0.351 (cinnabar, single crystal, at 589 nm).", "Measured: size of the birefringence 0.35 (cinnabar, at 589 nm, uniaxial positive).", "Measured: size of the birefringence 0.359 (cinnabar, at 589 nm).", "Measured: static permittivity 20 (cinnabar, at 1 MHz)."], "ground_state": {"method": "r²SCAN+rVV10", "program": "dft", "energy_above_hull_meV_per_atom": 0, "magnetic_order": "none"}, "notes_on_the_results": {"notes": ["Of the 9.22 that the ions add to the mean permittivity, 3.71 comes from the vibration at 110 cm⁻¹ (kinetic energy 95% S), 1.96 from that at 108 cm⁻¹ (96% S) and 1.75 from that at 37 cm⁻¹ (90% Hg). The polar vibrations' mean frequency, weighted by what each adds and taken over inverse squares, is 69 cm⁻¹.", "The lowest optical vibration's kinetic energy is 90% Hg, and the highest one's 88% S and 12% Hg."]}, "run_times": {"this_property": ["r²SCAN+rVV10 finite-difference Γ-point phonons with their ground state (6 atoms, 144 k-points): 67 s on 16 vCPUs (AMD EPYC).", "r²SCAN DFPT permittivity and Born charges with their ground state (6 atoms, 144 k-points, 192-point k-mesh for the field's response in a reduced basis): 6.3 min on 4 vCPUs (Intel Xeon).", "Together these used 43 vCPU-minutes."]}}